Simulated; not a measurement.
{"defect": "Al in place of Ga", "place": "3.6 Å into the In₀.₅Ga₀.₅As from interface 1, the upper cation-terminated (001) face of In₀.₅Ga₀.₅As under Al₂O₃", "stack": "Al₂O₃ on cation-terminated In₀.₅Ga₀.₅As(001)", "series": ["Al on the Ga site of In₀.₅Ga₀.₅As in a stack of Al₂O₃ on cation-terminated In₀.₅Ga₀.₅As(001), by its depth at interface 1, the upper cation-terminated (001) face of In₀.₅Ga₀.₅As under Al₂O₃"], "model": "The clean cell has 262 atoms and is 11.8 × 11.7 Å in the plane. It repeats 19 Å of In₀.₅Ga₀.₅As and 13 Å of amorphous Al₂O₃, with no vacuum. The cell is a periodic stack of 19 Å of In₀.₅Ga₀.₅As(001), at its own r²SCAN lattice in the plane, and 13 Å of amorphous Al₂O₃, of about 3.2 g/cm³. The alloy is ordered, with In and Ga in alternate planes that are normal to the interface. The channel's two faces have 19 In–O, 14 Ga–O and 2 Ga–H bonds. The film has just enough oxygen to close every shell. The learned potentials NEP89 and PET-MAD melted the film and cooled it over about 140 ps, with restraints that kept the faces' chosen bonds, the layers and a small dipole, and kept it from crystallising. It was chosen from several such quenches for a clean gap and a weak field in the channel, in r²SCAN. r²SCAN made and undid 12 defects in it, to let it settle, and relaxed its atoms and its period. A real interface has many local structures, and this is only one model. The disorder of so small a cell leaves a built-in field of about 0.5 V/nm in the film, in HSE06, which shifts its levels with depth.", "method": "Plane-wave PAW DFT in our DFT code, with waves that fade out about a cutoff of 510 eV and end at 561, the one k-point (¼, ¼, ¼) and 0.01 eV of Gaussian smearing. The meta-GGA r²SCAN and the screened hybrid HSE06 each relaxed all the atoms, at a fixed lattice. The learned potential PET-MAD, which knows no charge, relaxed 46 starts near this site and proposed 10 forms. Rough neutral single points, and then the relaxed states' orbitals, suggested which charges could be stable with the Fermi level between about -0.2 and 1.2 eV on HSE06's scale below. No charge past ±4 was tried, nor past ±2 in a cell that differs from the clean one only by an O atom or an added H. r²SCAN relaxed the likeliest forms, and some that were built by rule, with the charge +2, +1 or 0. In each charge that it held, it also relaxed any new form among the lowest two that another learned potential found from those forms and 32 or more distortions. That search had two rounds, whose starts and forms are counted together, repeats included. The second had more and other distortions, and handed up to twice as many forms to r²SCAN. HSE06 relaxed the lowest of them and further starts, with the charge 0. Each charge's lowest state was then solved again, in every functional, with a free spin and a search for lower electronic states. A charge counts only if it stays at the defect. Its periodic images are removed by this study's own solution of Komsa and Pasquarello's model, with a Gaussian charge and a fitted dipole between layers of calculated permittivity, lined up at the far atoms. As a check, HSE06 relaxed each state again in a cell of twice the area, without that search. A layer's band edges are calculated apart, in the same functional on a k-mesh, and lined up by the potential at its inner atoms. They are the bulk material's, and lack a thin layer's confinement, though a monolayer's are those of the lone sheet. A crystal's have r²SCAN's shift from spin–orbit coupling, which nothing else has, and a glass's lie in the tails of its bands. No energy has vibrations or temperature.", "known_errors": "Against 10 measured levels of dangling bonds at Si and SiC under SiO₂, HSE06 was 0.58 eV off on average (28% of the gap). That failed our check, as it did no better between like cases than predicting no change. On Si its +1/0 levels were on average 0.31 eV too low (28%), and its 0/−1 levels 0.13 eV too high (12%). On SiC those of a C adatom over a second-layer C, which may not be the measured centre, were 2.01 eV too high (62%). Against 46 measured levels of main-group defects in bulk crystals, placed in the middle of such stacks' channels, HSE06 gave a value for 43, and was 0.13 eV off on average (7% of the gap). That missed our marks, but beat predicting no change between like cases. Against 24 measured levels of transition metals placed likewise, HSE06 was 0.18 eV off on average (13% of the gap). That passed our check. Against 9 measured levels in insulators, which are less surely assigned, HSE06 gave a value for 7, and was 0.54 eV off on average (8% of the insulator's calculated gap), mostly too low. That missed our marks, but beat predicting no change between like cases. Against 36 measured valence offsets at insulators, HSE06 was 0.73 eV off on average (36% of their size), mostly too low. That missed our marks, but beat predicting no change between like cases. HSE06's isotropic hyperfine couplings were a median of 22% from 9 measured ones. That missed our marks, but beat predicting no change between like cases. This stack's HSE06 barrier for holes from In₀.₅Ga₀.₅As into amorphous Al₂O₃, as a mean over its interfaces, is 0.50 eV (19%) under one laboratory's measurement. This stack's HSE06 barrier for electrons from the valence edge of In₀.₅Ga₀.₅As into amorphous Al₂O₃, as a mean over its interfaces, is 0.08 eV (2%) under the median of 2 laboratories' measurements. A 4×4 k-mesh moved r²SCAN's formation energies of seven defects by up to 0.03 eV (about 1%) in a stack on Si that is 12 Å wide, and a Si vacancy's by 0.18 eV (about 5%) in one of 11 Å. The search for forms had one round unless the method says two, and it can miss a lower one, above all in a glass. After one round, a harder search put some charge over 0.1 eV lower in r²SCAN in 18 of 70 random defects, by 0.55 eV on average (19% of those formation energies) and up to 1.3. After two, a third round did so in 8 of 50 others, by 0.47 eV on average (23% of those formation energies) and up to 1.0. A state with fewer than two unpaired electrons had our DFT code's light search for lower electronic states, and its standard one lowered none of 180 such states. In 139 defects, VASP's r²SCAN levels on the same structures differed by 0.02 eV on average (0.8% of the first layer's HSE06 gap).", "notes": ["Other charges were tried only in r²SCAN, which gave none that HSE06 took up. This cell can't show a shallow level."], "conventions": "Edges, levels and orbitals count from each functional's own valence edge of In₀.₅Ga₀.₅As, where that layer comes nearest to the defect. A formation energy has the Fermi level there, and exchanges atoms with fcc Al and α-Ga. A solid element has its r²SCAN structure, a dense k-mesh, and no spin unless it's Cr, Mn, Fe, Co or Ni. A hybrid's energy for a metal is a doubtful zero, as the program often warned there of an unstable state, and its search lowered Co and Ni by 0.1 to 0.3 eV an atom. Atoms keep their numbers in the clean stack. The near atoms' places count from the defect's centre, with z across the layers. Each is at its periodic image nearest that, so a bond may cross the cell's edge. An IAO charge is an atom's charge in our DFT code's intrinsic atomic orbitals.", "the_site_in_the_clean_stack_in_HSE06": {"atoms": [{"atom": "Ga86", "bonds_angstrom": ["As 2.446", "As 2.471", "As 2.476", "As 2.481"], "bond_angles_degrees": [104.4, 107.7, 109.6, 110.4, 111.3, 113.2], "iao_charge": 0.1}]}, "band_edges_eV": {"HSE06": {"In₀.₅Ga₀.₅As": {"valence": 0.0, "conduction": 0.52}, "amorphous Al₂O₃": {"valence": -2.38, "conduction": 3.06}}, "HISS": {"In₀.₅Ga₀.₅As": {"valence": 0.0, "conduction": 0.84}, "amorphous Al₂O₃": {"valence": -2.89, "conduction": 3.62}}, "TASK": {"In₀.₅Ga₀.₅As": {"valence": 0.0, "conduction": 0.83}, "amorphous Al₂O₃": {"valence": -1.92, "conduction": 4.2}}, "r²SCAN": {"In₀.₅Ga₀.₅As": {"valence": 0.0, "conduction": 0.19}, "amorphous Al₂O₃": {"valence": -1.76, "conduction": 2.61}}, "G₀W₀ from HSE06, in the bulk crystal, on HSE06's scale, with no like correction to the defect's levels": {"known_error": "G₀W₀'s edges aren't shown to be better than the hybrids'. It has no vertex terms or vibrations, its gap of Si is 1.41 eV, or 26% over the 1.12 measured at room temperature, and a start from r²SCAN made seven crystals' gaps 6 to 15% narrower.", "In₀.₅Ga₀.₅As": {"valence": -0.53, "conduction": 0.14}}}, "lowest held charges as the Fermi level rises through the gap of In₀.₅Ga₀.₅As": {"HSE06": ["0"], "HISS": ["0"], "TASK": ["0"], "r²SCAN": ["0"]}, "charge_states": [{"charge": "0", "formation_energy_eV": {"HSE06": -0.36, "HISS": -0.41, "r²SCAN": -0.38}, "in_HSE06": {"net_spin_moment_mu_B": 0, "atoms": [{"atom": "Al263", "bonds_angstrom": {"As95": 2.44, "As80": 2.469, "As77": 2.473, "As94": 2.474}, "bond_angles_degrees": [104.4, 107.6, 109.7, 110.4, 111.2, 113.2], "iao_charge": 0.32}], "new_bonds_angstrom": {"As77–Al263": 2.47, "As80–Al263": 2.47, "As94–Al263": 2.47, "As95–Al263": 2.44}, "largest_move_of_a_host_atom_angstrom": {"within 5 Å": 0.01, "beyond": 0.0}, "included_correction_for_periodic_images_eV": 0.0, "near_atoms_angstrom": {"Al263": [0.0, 0.0, 0.0], "As95": [-1.53, -1.27, 1.41], "As80": [1.32, -1.55, -1.39], "As77": [-1.36, 1.52, -1.4], "As94": [1.38, 1.3, 1.59], "Ga104": [-0.23, -2.93, 2.6], "Ga102": [-0.12, 2.53, 3.11], "In65": [2.95, -0.04, -2.82], "In69": [-2.94, 0.01, -2.86], "Ga70": [0.0, 2.94, -2.89], "In83": [2.82, -3.03, 0.17], "Ga72": [-0.03, -3.0, -2.86], "In81": [2.94, 2.93, 0.21], "In87": [-3.0, -2.9, 0.0], "In85": [-3.02, 2.9, 0.11], "O108": [-1.14, 1.2, 4.03], "In101": [-2.89, 0.1, 3.38]}}, "change of HSE06's formation energy in a cell of twice the area, eV": 0.0}], "charges_tried_and_not_held": {"r²SCAN": {"+2": "a hole lay in the stack's own filled states, wholly or in part", "+1": "a hole lay in the stack's own filled states, wholly or in part"}}, "agreement_of_the_functionals": {"formation_energies_of_one_sign": "1 of 1"}, "run_times": ["r²SCAN relaxation in our DFT code (262 atoms): 176 s on 16 vCPUs (AMD EPYC).", "search of the defect's forms with the learned potential PET-MAD, 2 runs (262 atoms): 120 to 264 s each on 16 vCPUs (AMD EPYC).", "r²SCAN single point with a search for lower states in our DFT code (262 atoms): 114 s on 32 vCPUs (AMD EPYC).", "r²SCAN rough single points on the proposed forms in our DFT code, 2 runs (262 atoms): 79 to 233 s each on 16 vCPUs (AMD EPYC 9755).", "r²SCAN relaxation in our DFT code, 8 runs (262 atoms): 12 to 21 s each on one H100.", "relaxations with a learned potential, and not DFT, 2 runs (262 atoms): 6 to 14 s each on one shared H100.", "r²SCAN single point with a search for lower states in our DFT code (262 atoms): 15 s on one H100.", "HSE06 relaxation in our DFT code (262 atoms): 330 s on 32 vCPUs (AMD EPYC).", "HSE06 single point with a search for lower states in our DFT code (262 atoms): 55 s on one H200.", "HSE06 relaxation in our DFT code, 2 runs (262 to 524 atoms): 19 to 55 s each on one H100.", "HSE06 single point with a search for lower states in our DFT code (262 atoms): 54 s on one H100.", "HISS single point with a search for lower states in our DFT code, 2 runs (262 atoms): 69 to 74 s each on one H100.", "TASK single point with a search for lower states in our DFT code (262 atoms): 15 s on one H100.", "TASK single point with a search for lower states in our DFT code (262 atoms): 143 s on 32 vCPUs (AMD EPYC).", "HSE06 relaxation in our DFT code (524 atoms): 81 s on one H200."]}